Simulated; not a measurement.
{"formula": "Ba2TiS4", "space_group": "P2_1/m", "property": "Seebeck coefficient against doping and temperature", "of": {"carriers": "holes"}, "method": {"name": "Boltzmann equation at a constant relaxation time, on HSE06's bands with spin–orbit coupling, as our own script fitted them to its levels and r²SCAN's", "program": "The DFT code and BoltzTraP2 26.3.1", "known_error": "In our only tests with gaps over 1 eV in r²SCAN, on three oxides and TiCoSb, whose gaps reach 2.2 eV, it fell short of all 14 measured coefficients, typically by a third."}, "notes": ["BoltzTraP2 interpolated the bands from 253 k-points that symmetry leaves distinct, and misses further points near the edges by about 1 meV.", "Each mass is that of one parabolic band with as many holes and the same conductivity or Seebeck coefficient.", "While one sign of carrier conducts, the coefficient depends on how the relaxation time changes with energy, and not on its length. The second set of values has scattering in proportion to the density of states, which in doped crystals missed measurements by more, nearly always falling short, and sometimes had the wrong sign.", "The highest power factor is sought among the dopings of 10¹⁷ to 10²¹ per cm³ that give the coefficient the carriers' own sign, and leave the Fermi level within 0.5 eV of the gap.", "Doping only moves the Fermi level in the static crystal's bands, which is crude at 10²¹ per cm³. Phonon drag and polarons are left out, and whether the crystal can be so doped or so heated isn't calculated.", "The remaining notes are on the crystal's structure and ground state.", "The gap in r²SCAN+rVV10 is typically 20 to 30% too narrow, by our tests."], "caution": "Some of these results are doubtful; see the notes after them.", "values": {"net_doping_per_cm3": [1e+18, 1e+19, 1e+20, 1e+21], "seebeck_coefficient_microvolt_per_K": {"300 K": [642, 444, 249, 70], "600 K": [706, 507, 309, 114], "900 K": [741, 542, 344, 148]}, "seebeck_coefficient_with_scattering_by_density_of_states_microvolt_per_K": {"300 K": [600, 403, 215, 56], "600 K": [676, 478, 281, 85], "900 K": [709, 511, 313, 113]}, "seebeck_coefficient_by_axis_microvolt_per_K": {"best conducting": {"300 K": [644, 446, 251, 70], "600 K": [706, 507, 309, 112], "900 K": [739, 541, 342, 145]}, "second": {"300 K": [632, 434, 243, 70], "600 K": [703, 505, 308, 113], "900 K": [740, 542, 344, 148]}, "third": {"300 K": [638, 441, 250, 74], "600 K": [721, 523, 326, 140], "900 K": [775, 577, 380, 193]}}, "conductivity_over_relaxation_time_1e18_per_ohm_m_s": {"300 K": [0.019, 0.19, 1.9, 17], "600 K": [0.017, 0.17, 1.6, 14], "900 K": [0.013, 0.13, 1.3, 11]}, "conductivity_over_relaxation_time_by_axis_1e18_per_ohm_m_s": {"best conducting": {"300 K": [0.046, 0.46, 4.6, 42], "600 K": [0.04, 0.4, 4.0, 34], "900 K": [0.032, 0.32, 3.1, 27]}, "second": {"300 K": [0.0094, 0.094, 0.9, 8.1], "600 K": [0.0078, 0.078, 0.77, 6.6], "900 K": [0.0061, 0.061, 0.6, 5.2]}, "third": {"300 K": [0.002, 0.02, 0.2, 1.9], "600 K": [0.0018, 0.018, 0.18, 1.7], "900 K": [0.0016, 0.016, 0.16, 1.5]}}, "fermi_level_below_the_valence_band_top_eV": {"300 K": [-0.13, -0.07, -0.01, 0.11], "600 K": [-0.31, -0.19, -0.07, 0.09], "900 K": [-0.52, -0.34, -0.16, 0.05]}, "conductivity_mass_in_electron_masses": {"300 K": [1.5, 1.5, 1.5, 1.6], "600 K": [1.7, 1.7, 1.7, 2.0], "900 K": [2.1, 2.1, 2.2, 2.5]}, "seebeck_mass_in_electron_masses": {"300 K": [3.2, 3.2, 3.1, 2.4], "600 K": [2.6, 2.6, 2.5, 2.1], "900 K": [2.3, 2.3, 2.2, 2.0]}, "highest_power_factor_over_relaxation_time_1e10_W_per_m_K2_s": {"300 K": 14, "600 K": 23, "900 K": 26}, "doping_at_that_power_factor_per_cm3": {"300 K": 3e+20, "600 K": 4e+20, "900 K": 6e+20}, "seebeck_coefficient_at_that_power_factor_microvolt_per_K": {"300 K": 160, "600 K": 181, "900 K": 190}, "gap_of_these_bands_eV": 3.29}, "structure": {"cell": {"a": 6.809, "b": 6.763, "c": 8.972, "beta": 109.54}, "sites": [["Ba", "2e", 0.2054, 0.25, 0.0388], ["Ba", "2e", 0.299, 0.25, 0.5794], ["Ti", "2e", 0.791, 0.25, 0.2116], ["S", "2e", 0.5777, 0.25, 0.3582], ["S", "2e", 0.63, 0.25, 0.9462], ["S", "4f", -0.0097, 0.0059, 0.7241]], "relaxed_in": "r²SCAN+rVV10", "starting_structure": "a calculated one from the Alexandria database"}, "ground_state": {"method": "r²SCAN+rVV10", "program": "dft", "energy_above_hull_meV_per_atom": 0, "magnetic_order": "none"}, "notes_on_the_results": {"notes": ["The bands are r²SCAN's, corrected by a fit to HSE06's own levels at 48 k-points. Near the edges the fit misses a point that is left out of it by about 11 meV, on average.", "The bands have a gap of 3.29 eV, against a gap of 2.65 eV in r²SCAN with spin–orbit coupling.", "Within 0.3 eV of their top, the valence bands have maxima at a point near k = (0.43, 0, 0.25) (2 valleys) and at the zone-boundary point k = (0, 0.5, 0) (one valley, 0.27 eV lower). Here k is in the reciprocal axes of the conventional cell. Near the conduction band's bottom the fit misses one of HSE06's own levels by 60 meV. Valleys with a barrier of under 15 meV between them count as one.", "The values without an axis are for grains of all orientations side by side. In so low a symmetry the axes are the conductivity's principal ones, which are found anew at each doping and temperature. It can conduct under 5% as well along the third as it does at best, so the coefficient there is of little use."]}, "run_times": {"this_property": ["r²SCAN single point, 2 runs (14 atoms): 12 s (24 k-points) and 25 s (96 k-points) on 4 vCPUs (AMD EPYC).", "r²SCAN single point with band energies, 3 runs (14 atoms, 24 k-points): from 9 s (bands at 50 k-points) to 17 s (bands at 86 k-points) on 16 vCPUs (AMD EPYC), summing to 36 s.", "r²SCAN single point with band energies (14 atoms, 24 k-points, bands at 10 k-points): 15 s on 4 vCPUs (AMD EPYC).", "r²SCAN+SOC single point with band energies, 7 runs (14 atoms, 24 k-points): from 10 s (bands at 7 k-points) to 54 s (bands at 115 k-points) on 16 vCPUs, summing to 3.7 min.", "Gaussian-process model of a hybrid's correction to the bands, 4 runs: 2 to 3 s each on 4 vCPUs (Intel Xeon), summing to 11 s.", "HSE06+SOC single point with band energies, 3 runs (14 atoms, 12 k-points, light settings): from 81 s to 4.7 min (both of those: bands at 12 k-points) on 16 vCPUs, summing to 7.7 min.", "BoltzTraP2, band interpolation and Boltzmann transport (14 atoms, 18 bands, 253 irreducible k-points): 4 s on 4 vCPUs (Intel Xeon).", "BoltzTraP2, band interpolation and search for valleys (14 atoms, 18 bands, 253 irreducible k-points): 2 s on 4 vCPUs (Intel Xeon).", "Together these used 3.3 vCPU-hours."]}}